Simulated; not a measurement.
{"material": "P3₂21 SiO₂(01-11) on Im-3m Fe(110)", "what": "A dielectric film's permittivity, and the inverse capacitance of its ideal interface, calculated in r²SCAN+rVV10", "check_against_measurements": "The interface capacitance from this method failed its check against measurements, so it is only an ideal, abrupt interface's and shouldn't be taken for a real device's. On six measured capacitors it did worse than guessing, being about 60 m²/F too low for two of amorphous Al₂O₃, for which sapphire stood in, and from 7 too low to 9 too high for the others. The permittivities were far better than guessing, but also missed the bars that were set beforehand: the static one through a few crystals with soft modes, and the electronic one narrowly.", "cell": {"method": "Both lattices are from r²SCAN+rVV10 in VASP, and the electrode is strained to fit the film. This is the pair's smallest fit, whose faces needn't be those that would grow. The learned potential PET-MAD, with D3's dispersion, relaxed 32 placings and chose the endings and how the two lie. The potential has no spin, so it held the electrode rigid, with stand-ins for any Fe or Co. r²SCAN+rVV10 in our DFT code then relaxed the stack to 0.01 eV/Å, within any symmetry that it nearly had, and with the electrode's last 3 Å held where that potential left it. In DFT the electrode started as a ferromagnet. It wasn't searched for unstable modes, and nothing tests whether the two would react.", "film": {"bulk_lattice_lengths_A": [4.874, 4.874, 5.383], "atoms": 63, "thickness_between_outer_atoms_A": 22.2, "plane_at_the_interface_before_relaxing": "1 O"}, "electrode": {"bulk_lattice_lengths_A": [2.855, 2.855, 2.855], "atoms": 30, "thickness_between_outer_atoms_A": 8.3, "plane_at_the_interface_before_relaxing": "6 Fe", "strain_in_the_plane": "−1.4% and −2.2%"}, "shortest_distance_across": "1.98 Å, from the electrode's Fe to the film's O"}, "with_frozen_ions": {"method": "r²SCAN+rVV10, with electrons and then holes drawn in by a charged sheet over the film. The ions are frozen.", "program": "our DFT code", "no_value": "The gate changed the filling of the film's own levels by more than our limit, which is 2% of the added carriers, with both electrons and holes. That says nothing of a real stack's leakage, since this functional's gaps are too narrow and the levels may belong to the film's cut faces."}, "bulk_crystal": {"method": "The dielectric response of the film's bulk crystal in r²SCAN+rVV10, along the film's normal, at 0 K and in a fixed cell", "program": "our DFT code", "known_error": "Against measurements, the electronic value was 5% too high on average (41 crystals). The static one was a median of 5% off (43), but up to 60% too high where a mode is soft, and over three times too high in rutile.", "pressure_at_this_lattice_GPa": -0.2, "static_permittivity": 4.59, "electronic_permittivity": 2.44}, "structure": {"about": "As relaxed above. The first 63 atoms are the film's.", "cell_in_the_plane_A": [[4.874, 0.0], [2.437, 6.84]], "symbols": "O Si O O Si O O Si O O Si O O Si O O Si O O Si O O Si O O Si O O Si O O Si O O Si O O Si O O Si O O Si O O Si O O Si O O Si O O Si O O Si O O Si O Fe Fe Fe Fe Fe Fe Fe Fe Fe Fe Fe Fe Fe Fe Fe Fe Fe Fe Fe Fe Fe Fe Fe Fe Fe Fe Fe Fe Fe Fe", "positions_A": "2.65 1.00 37.86; 0.37 2.89 36.09; 3.24 5.83 37.19; 1.33 3.97 36.75; 1.75 0.31 36.85; 3.75 3.34 36.20; 0.65 1.36 36.06; 2.75 4.61 36.32; 2.51 -0.28 35.45; 2.54 5.02 34.73; 2.58 0.18 33.95; 0.69 3.19 34.14; 3.59 1.44 33.74; 1.59 4.54 33.56; 1.20 0.66 33.26; 5.48 5.71 33.07; 0.15 1.86 33.19; 2.44 4.05 32.28; 0.05 2.37 31.66; 2.57 4.52 30.73; 3.16 0.67 30.69; 3.57 5.78 30.57; 4.06 1.97 30.34; 1.13 4.93 30.15; 3.12 3.23 29.93; 5.02 6.19 29.96; 0.16 1.68 29.09; 4.93 6.51 28.38; 0.15 1.98 27.49; 3.11 4.93 27.37; 1.10 3.25 27.18; 4.04 6.22 27.07; 3.54 2.33 26.97; 0.67 0.66 26.74; 2.58 3.59 26.64; 5.01 5.95 25.81; 2.57 3.85 25.04; 5.03 6.23 24.21; 0.70 2.33 24.03; 3.55 0.66 23.91; 1.64 3.62 23.75; 3.55 6.57 23.67; 5.58 4.91 23.47; 0.15 0.98 23.34; 2.58 3.38 22.46; 0.11 1.21 21.75; 2.61 3.63 20.86; 5.60 6.55 20.58; 3.57 4.89 20.52; 4.11 1.01 20.41; 1.13 3.95 20.31; 3.18 2.30 20.15; 5.04 5.19 19.93; 0.26 0.84 19.18; 4.99 5.33 18.32; 0.24 1.12 17.59; 3.18 3.98 16.88; 1.22 2.34 17.19; 4.11 5.28 16.97; 3.61 1.41 17.11; 3.14 6.58 16.86; 2.63 2.50 16.33; 5.04 5.41 15.63; 5.49 4.19 6.00; 1.43 3.05 8.06; 5.49 4.19 10.10; 1.43 3.06 12.11; 5.58 4.14 14.21; 4.68 1.91 6.00; 0.62 0.77 8.06; 4.69 1.90 10.10; 0.63 0.76 12.16; 4.68 1.91 14.16; 6.31 6.47 6.00; 2.25 5.33 8.06; 6.31 6.46 10.11; 2.25 5.34 12.18; 6.28 6.50 14.32; 3.06 4.19 6.00; 3.87 3.05 8.06; 3.05 4.19 10.10; 3.88 3.05 12.11; 3.11 4.14 14.16; 2.25 1.91 6.00; 3.06 0.77 8.06; 2.25 1.91 10.10; 3.07 0.76 12.14; 2.25 1.96 14.08; 3.87 6.47 6.00; 4.68 5.33 8.06; 3.88 6.47 10.11; 4.69 5.33 12.18; 3.83 6.55 14.27"}, "run_times": ["structure search with the learned potential PET-MAD and D3 (93 atoms): 228 s on 16 vCPUs (Intel Xeon).", "r²SCAN+rVV10 relaxation of the stack in our DFT code (93 atoms): 2,030 s on 16 vCPUs (AMD EPYC).", "r²SCAN+rVV10 gating of the stack with frozen ions in our DFT code, 2 runs (93 atoms): 576 to 688 s each on 32 vCPUs (AMD EPYC).", "r²SCAN+rVV10 dielectric response of the bulk crystal in our DFT code (9 atoms): 28 s on 16 vCPUs (AMD EPYC)."]}